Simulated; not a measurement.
{"formula": "Co5Si", "space_group": "Pmmn", "property": "surface energy and work function", "of": {"face": "(1 0 2)", "termination": "Co5Si, with Co5Si at 2.03 Å beneath it as cut"}, "method": {"name": "r²SCAN on a slab", "program": "dft", "known_error": "In our r²SCAN tests on four faces of Fe and Ni, work functions were 0.25 to 1.0 eV too low, and Fe's mean surface energy matched measurement; other magnets' are untested."}, "notes": ["The slab was started in the crystal's magnetic order, and no other was tried at the face.", "The surface stress is rough: in our test on one face of a metal, it went from 0.8 to 1.9 N/m with the mesh and the thickness.", "The moments are sizes, for each element's outermost atoms, however deep those lie. Each is within a sphere whose radius is about 0.4 of its atom's shortest bond, so a change in that bond at the face changes the value by that alone.", "The cut breaks 37.4 Co–Co (2.45 to 2.51 Å) and 18.7 Co–Si (2.46 to 2.51 Å) bonds per nm², for the two new faces together.", "The slab is bare and stoichiometric. A learned potential (PET-OMat) chose its cut and starting positions, from which r²SCAN relaxed it. A reconstruction may have been missed, and no other thickness was tried.", "The remaining notes are on the crystal's structure and ground state.", "r²SCAN puts the magnetic metals Cr, Fe and Co too low in energy beside many of their compounds, so one that has been made can seem unstable, most of all where that element is among its competing phases.", "r²SCAN can give a metal moments that are too large, or that the real one lacks, and can choose the wrong order."], "structure": {"origin_choice": 2, "cell": {"a": 3.558, "b": 7.406, "c": 4.933}, "sites": [["Co", "2a", 0.25, 0.25, 0.135], ["Co", "4e", 0.25, 0.5825, 0.1193], ["Co", "4e", 0.25, 0.5823, 0.6229], ["Si", "2a", 0.25, 0.25, 0.6328]], "relaxed_in": "r²SCAN", "starting_structure": "a calculated one from the Alexandria database", "slab": {"atoms": 72, "thickness_A": 12.2, "surface_cell": {"a": 7.41, "b": 8.66, "gamma": 90.0}}}, "values": {"surface_energy_J_per_m2": 2.0, "work_function_eV": 4.96, "tensile_surface_stress_averaged_over_directions_N_per_m": 3.7, "outer_atoms_move_out_from_slab_middle_A": {"Si": 0.04, "Co": -0.07}, "moment_within_spheres_of_topmost_atoms_μB": {"Co": 1.83}, "their_moment_within_spheres_in_the_crystal_μB": {"Co": 1.74}}, "ground_state": {"method": "r²SCAN", "program": "dft", "energy_above_hull_meV_per_atom": 72, "magnetic_order": "ferromagnetic"}, "run_times": {"this_property": ["The learned potential PET-OMat, first guess at the structure, which DFT may not use (12 atoms): 7 s on 4 vCPUs (Intel Xeon).", "The learned potential PET-OMat, screening and relaxations of candidate slabs, 3 runs (at most 96 atoms): from 26 s (1 face) to 4.0 min (15 faces) on 16 vCPUs (AMD EPYC), summing to 5.3 min.", "r²SCAN relaxation in a fixed cell, 3 runs (spin-polarised, cell with vacuum): from 3.7 min (72 atoms, 24 k-points, 6 steps) to 5.7 min (24 atoms, 88 k-points, 7 steps) on 16 vCPUs, summing to 13 min.", "r²SCAN relaxation in a fixed cell (72 atoms, 25 k-points, spin-polarised, cell with vacuum, 6 steps): 14 s on one H100 GPU.", "r²SCAN single point, 6 runs (spin-polarised): from 50 s (12 atoms, 1,584 k-points) to 5.1 min (72 atoms, 56 k-points, cell with vacuum) on 16 vCPUs, summing to 18 min.", "r²SCAN single point, 2 runs (12 atoms, spin-polarised): 4.0 min (1,760 k-points) and 5.2 min (1,792 k-points) on 4 vCPUs (Intel Xeon 6975P-C).", "Together these used 10 vCPU-hours and 14 s of an H100.", "These runs were for 4 cuts of its faces together."]}}